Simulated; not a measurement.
{"material": "amorphous SiO₂/largely crystalline HfO₂ with an oxide layer of 75% Sc and 25% P", "family": "dipole layers between amorphous silica and largely crystalline hafnia", "design": {"dopant": "P", "codopant": "Sc", "share": 75}, "added_cations_1e14_per_cm2": {"P": 1.81, "Sc": 5.44}, "method": "Learned potentials made this structure. NEP89 quenched the two films, and PET-MAD relaxed them, and then, with every mass set to 25 u, melted the middle of the stack at 5000 K, held it at 3200 K for 4.5 ps, cooled it to 1400 K in 9 ps and then to 100 K, and relaxed it. r²SCAN at 500 eV (PAW, Γ point, dipole correction) then relaxed it for up to 12 steps, towards 0.12 eV/Å. Atoms tagged 0 stayed where the potentials put them, and those tagged 2 moved as one body. The undoped stacks' and crystalline oxides' values were calculated beforehand in the DFT code, with the same PAW files. A threshold shift is the vacuum step of a blank, which is the same stack with a layer of HfO₂, less this stack's. In trials with P alone, no chain of bonds joined the silica to the hafnia in 3 of 16 cells. The shift of such a cell is that of two separate faces with the oxide between them, and not of a bonded gate stack.", "check_against_measurements": "This method missed its check: for six elements, differences between mean shifts were 0.32 V off, where 0.25 was allowed and predicting no change gives 0.44. That supports a large change's direction, and not its size. The other quantities are unchecked. No measured shift was compared for P. Measured with Sc alone, in other stacks: −0.05 V for a whole film of its oxide, with fixed charge taken out (Adachi et al., ECS Transactions 11(4), 157, 2007).", "limits": "There is no silicon channel, gate metal or fixed charge, and the layer was put at the interface by hand. The potentials have no explicit long-range electrostatics. PET-MAD's energies favour large dipoles more than r²SCAN's do, so it probably exaggerates differences between layers. The slab's free faces can set its gap. The melt's height is fixed by an assumed volume for each oxide, which the added thickness mostly repeats.", "note": "This is one small glass. Its step scatters from glass to glass by 0.6 to 1.2 V, depending on the layer, so only the mean of many is a prediction. A state's shares are as the DFT code divides it among the atoms, and another division would give other shares.", "zero_of_the_shifts": "The blank only adds HfO₂ to HfO₂, which should shift nothing, yet its vacuum step lies 0.26 ± 0.05 V from that of the stack with no layer, for an unknown cause. So the zero of these shifts is unsure by about that much, and those from the blank were mostly more negative than the measured ones. This layer's mean shift is negative from the blank and positive from the stack with no layer, so the calculation doesn't show which way it moves a threshold.", "threshold_shift_of_all_cells_V": {"mean": -0.219, "standard_error": 0.077, "cells": 128, "mean_from_the_stack_with_no_layer": 0.046}, "r2SCAN": {"vacuum_step_hafnia_less_silica_eV": -1.041, "slab_gap_eV": 4.105, "highest_filled_state_shares": {"O": 0.94, "Si": 0.0, "Hf": 0.06, "Sc": 0.0, "P": 0.0}, "lowest_empty_state_shares": {"O": 0.28, "Si": 0.01, "Hf": 0.18, "Sc": 0.53, "P": 0.0}, "threshold_shift_V": -0.604, "largest_force_left_eV_per_angstrom": 0.048, "dopants": {"P": {"effective_coordination_number": 3.96, "oxygen_bond_angstrom": 1.536, "share_of_its_oxygens_on_Si": 0.25, "share_of_its_oxygens_on_Hf": 0.25}, "Sc": {"effective_coordination_number": 4.99, "oxygen_bond_angstrom": 2.086, "share_of_its_oxygens_on_Si": 0.3, "share_of_its_oxygens_on_Hf": 0.52}}, "Si_O_Si_bridges": 44, "oxygens_on_one_Si": 8, "O_O_bonds": 0}, "structure_from_the_learned_potentials": {"cell_angstrom": [10.5, 10.5, 29.0], "elements": "O O O O O O Si Si Si O O O Si O Si Si Si Si O O O O O Si O O O Si O O Si O O O Si O O O Si O O Si O O O O O Si Si O Si O O O O O Si O O Si O Si O Si Si Si O O Si O O O O Hf Hf O Hf Hf O O Hf O O O Hf O O O O O O O Hf O Hf O O O O O Hf Hf O O O Hf Hf Hf O Hf O Hf O O O Hf O Hf O O O O O Hf O O O O O Hf O O Hf O Hf O O O Hf O O Hf Hf O O O Sc O P O O Sc O Sc O O Sc O P O O O Sc Sc O O", "tags": "1100110000001101000110000111010110110110110000010000101110000101010101111222211212222121212221212122212221121111211212122121111222121111111122121111111111111111111111", "positions_angstrom": [[0.469, 5.931, 11.995], [2.886, 5.693, 10.602], [2.245, 6.961, 5.908], [9.739, 0.756, 5.121], [0.723, 1.206, 11.002], [6.608, 10.424, 10.474], [4.377, 3.445, 6.689], [8.325, 4.834, 6.47], [2.793, 5.748, 6.836], [3.972, 4.904, 6.057], [1.731, 2.239, 8.76], [9.006, 8.667, 5.449], [6.903, 0.843, 11.81], [4.623, 9.213, 12.589], [6.05, 4.673, 8.697], [9.147, 10.31, 13.682], [5.438, 9.182, 6.526], [8.047, 7.608, 6.246], [8.058, 1.578, 6.892], [2.535, 4.556, 12.892], [3.939, 7.975, 10.356], [2.16, 9.079, 7.659], [0.265, 2.458, 6.698], [9.608, 6.411, 8.481], [4.755, 3.789, 8.25], [7.143, 3.93, 9.713], [3.161, 7.536, 14.726], [0.73, 10.102, 11.265], [3.973, 8.956, 5.85], [8.989, 4.162, 11.74], [6.451, 1.424, 6.77], [9.674, 2.846, 9.538], [2.486, 5.159, 15.391], [10.213, 9.863, 7.328], [9.419, 5.742, 11.55], [1.205, 3.743, 10.817], [1.187, 9.284, 5.251], [5.428, 5.917, 9.535], [2.305, 3.886, 14.341], [9.506, 5.06, 7.582], [9.312, 6.095, 10.004], [1.789, 5.026, 11.552], [5.422, 9.258, 8.169], [1.712, 4.614, 7.308], [3.032, 2.526, 6.576], [6.487, 8.022, 6.119], [5.645, 2.652, 6.058], [3.908, 6.54, 9.662], [9.346, 2.083, 6.032], [3.34, 6.514, 8.149], [2.411, 8.58, 6.123], [6.914, 4.845, 7.316], [7.678, 10.484, 12.947], [8.411, 7.38, 7.855], [0.42, 9.415, 9.81], [10.181, 9.798, 12.464], [0.702, 2.457, 10.008], [0.404, 7.352, 8.252], [8.251, 6.157, 5.533], [1.647, 2.975, 7.33], [6.047, 0.08, 5.966], [3.751, 9.343, 11.233], [5.942, 1.275, 8.303], [8.387, 3.216, 10.469], [10.173, 9.781, 5.707], [5.52, 10.496, 9.257], [8.738, 3.546, 5.548], [4.137, 0.012, 10.13], [0.667, 8.96, 8.272], [8.493, 5.309, 14.347], [2.206, 9.59, 11.679], [8.021, 1.907, 11.283], [6.956, 1.237, 18.63], [2.051, 4.39, 22.346], [9.048, 4.384, 22.352], [0.299, 0.249, 22.055], [0.304, 6.974, 23.448], [5.627, 10.174, 17.905], [5.379, 9.482, 19.994], [7.302, 5.499, 22.068], [9.012, 0.088, 18.593], [7.302, 0.25, 22.062], [5.553, 5.83, 23.879], [0.283, 2.97, 21.864], [3.8, 1.721, 23.447], [9.254, 9.31, 20.193], [2.049, 0.581, 23.865], [7.301, 3.864, 18.119], [5.548, 3.018, 23.832], [2.069, 9.42, 20.172], [2.059, 8.274, 23.811], [3.818, 8.223, 21.859], [0.295, 1.722, 23.447], [7.565, 6.26, 17.21], [3.809, 6.976, 23.447], [0.219, 1.363, 18.245], [9.055, 8.271, 23.825], [7.344, 2.642, 14.525], [2.055, 5.834, 23.871], [2.042, 3.02, 23.814], [5.554, 9.635, 22.343], [0.386, 8.169, 19.7], [9.051, 0.576, 23.872], [3.803, 0.25, 22.053], [5.559, 8.272, 23.822], [7.392, 2.775, 19.847], [7.237, 2.347, 16.534], [5.554, 4.385, 22.355], [2.117, 6.913, 19.839], [3.69, 2.928, 19.757], [2.013, 4.178, 20.223], [5.736, 5.356, 17.606], [5.545, 0.575, 23.87], [9.035, 4.18, 19.956], [0.474, 3.995, 18.108], [7.298, 1.722, 23.454], [3.664, 9.351, 18.024], [9.05, 9.635, 22.345], [5.581, 1.122, 16.372], [9.057, 5.828, 23.876], [3.808, 2.971, 21.866], [3.519, 4.11, 18.066], [3.806, 5.498, 22.063], [2.104, 0.252, 18.402], [5.768, 8.995, 16.025], [4.128, 1.399, 18.513], [9.162, 3.569, 16.287], [9.041, 3.019, 23.83], [7.296, 2.968, 21.869], [2.052, 9.64, 22.339], [0.387, 9.432, 18.149], [0.3, 5.496, 22.062], [3.892, 8.149, 19.693], [9.066, 1.593, 20.066], [0.297, 2.723, 19.764], [5.55, 3.727, 20.157], [2.153, 1.322, 16.622], [7.553, 9.311, 17.838], [1.872, 5.446, 18.546], [8.899, 9.213, 14.853], [0.298, 8.221, 21.862], [7.306, 6.976, 23.454], [9.095, 4.959, 17.913], [7.308, 8.22, 21.864], [10.364, 6.46, 18.56], [4.876, 6.571, 18.92], [5.579, 3.14, 13.761], [6.776, 7.197, 14.244], [3.196, 6.482, 15.814], [9.751, 1.253, 14.253], [5.694, 1.739, 12.417], [4.998, 8.356, 14.305], [8.771, 1.026, 16.731], [7.644, 8.287, 16.104], [2.039, 1.648, 19.931], [3.598, 2.933, 14.582], [0.135, 1.851, 16.212], [5.578, 3.716, 16.296], [7.397, 5.982, 13.531], [8.205, 6.57, 12.284], [4.692, 6.23, 16.08], [0.836, 3.302, 14.638], [3.981, 2.377, 16.613], [9.192, 3.354, 14.172], [6.299, 5.0, 13.112], [2.455, 6.818, 17.1]]}, "structure_after_r2SCAN": {"cell_angstrom": [10.5, 10.5, 29.0], "elements": "O O O O O O Si Si Si O O O Si O Si Si Si Si O O O O O Si O O O Si O O Si O O O Si O O O Si O O Si O O O O O Si Si O Si O O O O O Si O O Si O Si O Si Si Si O O Si O O O O Hf Hf O Hf Hf O O Hf O O O Hf O O O O O O O Hf O Hf O O O O O Hf Hf O O O Hf Hf Hf O Hf O Hf O O O Hf O Hf O O O O O Hf O O O O O Hf O O Hf O Hf O O O Hf O O Hf Hf O O O Sc O P O O Sc O Sc O O Sc O P O O O Sc Sc O O", "tags": "1100110000001101000110000111010110110110110000010000101110000101010101111222211212222121212221212122212221121111211212122121111222121111111122121111111111111111111111", "positions_angstrom": [[0.522, 5.889, 12.003], [2.882, 5.71, 10.54], [2.245, 6.961, 5.908], [9.739, 0.756, 5.121], [0.735, 1.197, 11.015], [6.67, 10.354, 10.409], [4.377, 3.445, 6.689], [8.325, 4.834, 6.47], [2.793, 5.748, 6.836], [3.972, 4.904, 6.057], [1.731, 2.239, 8.76], [9.006, 8.667, 5.449], [6.947, 0.757, 11.756], [4.698, 9.19, 12.526], [6.05, 4.673, 8.697], [9.202, 10.145, 13.55], [5.438, 9.182, 6.526], [8.047, 7.608, 6.246], [8.058, 1.578, 6.892], [2.673, 4.545, 12.785], [3.964, 7.991, 10.321], [2.16, 9.079, 7.659], [0.265, 2.458, 6.698], [9.608, 6.411, 8.481], [4.755, 3.789, 8.25], [7.151, 3.904, 9.696], [3.229, 7.322, 14.492], [0.784, 10.084, 11.233], [3.973, 8.956, 5.85], [9.051, 4.1, 11.677], [6.451, 1.424, 6.77], [9.687, 2.8, 9.495], [2.474, 4.981, 15.291], [10.213, 9.863, 7.328], [9.493, 5.685, 11.521], [1.207, 3.734, 10.798], [1.187, 9.284, 5.251], [5.444, 5.923, 9.529], [2.389, 3.757, 14.162], [9.506, 5.06, 7.582], [9.379, 6.053, 9.988], [1.836, 5.012, 11.506], [5.422, 9.258, 8.169], [1.712, 4.614, 7.308], [3.032, 2.526, 6.576], [6.487, 8.022, 6.119], [5.645, 2.652, 6.058], [3.929, 6.556, 9.642], [9.346, 2.083, 6.032], [3.34, 6.514, 8.149], [2.411, 8.58, 6.123], [6.914, 4.845, 7.316], [7.726, 10.361, 12.854], [8.411, 7.38, 7.855], [0.462, 9.43, 9.785], [10.213, 9.636, 12.341], [0.708, 2.437, 10.005], [0.404, 7.352, 8.252], [8.251, 6.157, 5.533], [1.647, 2.975, 7.33], [6.047, 0.08, 5.966], [3.795, 9.355, 11.204], [5.942, 1.275, 8.303], [8.397, 3.166, 10.423], [10.173, 9.781, 5.707], [5.545, 10.488, 9.245], [8.738, 3.546, 5.548], [4.171, 0.035, 10.117], [0.667, 8.96, 8.272], [8.567, 5.164, 14.195], [2.261, 9.607, 11.66], [8.052, 1.858, 11.248], [7.089, 0.974, 18.326], [2.229, 4.061, 21.989], [9.226, 4.055, 21.995], [0.477, -0.08, 21.697], [0.482, 6.645, 23.09], [5.772, 9.925, 17.642], [5.53, 9.163, 19.667], [7.48, 5.17, 21.71], [9.188, -0.195, 18.28], [7.48, -0.079, 21.704], [5.731, 5.501, 23.521], [0.461, 2.642, 21.506], [3.978, 1.392, 23.09], [9.44, 8.999, 19.845], [2.227, 0.252, 23.507], [7.438, 3.595, 17.772], [5.726, 2.69, 23.474], [2.23, 9.105, 19.819], [2.237, 7.945, 23.453], [3.996, 7.894, 21.502], [0.473, 1.393, 23.089], [7.696, 6.001, 16.915], [3.987, 6.647, 23.089], [0.389, 1.06, 17.919], [9.233, 7.942, 23.467], [7.495, 2.462, 14.224], [2.233, 5.505, 23.513], [2.221, 2.692, 23.456], [5.732, 9.307, 21.985], [0.56, 7.859, 19.346], [9.229, 0.247, 23.515], [3.982, -0.079, 21.695], [5.737, 7.943, 23.465], [7.563, 2.501, 19.499], [7.387, 2.076, 16.209], [5.732, 4.056, 21.998], [2.27, 6.58, 19.526], [3.864, 2.633, 19.412], [2.174, 3.873, 19.861], [5.883, 5.065, 17.272], [5.724, 0.247, 23.513], [9.214, 3.887, 19.595], [0.645, 3.686, 17.735], [7.476, 1.393, 23.097], [3.816, 9.085, 17.704], [9.228, 9.306, 21.988], [5.741, 0.874, 16.047], [9.235, 5.5, 23.519], [3.986, 2.642, 21.508], [3.71, 3.817, 17.719], [3.984, 5.169, 21.705], [2.253, -0.051, 18.059], [5.872, 8.745, 15.854], [4.321, 1.112, 18.195], [9.301, 3.335, 15.976], [9.22, 2.69, 23.473], [7.474, 2.64, 21.512], [2.23, 9.311, 21.982], [0.558, 9.131, 17.8], [0.478, 5.168, 21.704], [4.026, 7.843, 19.338], [9.234, 1.312, 19.723], [0.47, 2.426, 19.408], [5.718, 3.444, 19.811], [2.316, 1.061, 16.309], [7.709, 9.061, 17.575], [2.036, 5.142, 18.198], [8.995, 9.018, 14.687], [0.476, 7.892, 21.504], [7.484, 6.647, 23.096], [9.244, 4.689, 17.572], [7.486, 7.891, 21.507], [10.542, 6.162, 18.198], [5.03, 6.275, 18.576], [5.671, 3.061, 13.645], [6.828, 7.041, 14.108], [3.298, 6.287, 15.594], [9.861, 1.08, 14.054], [5.71, 1.617, 12.321], [5.067, 8.189, 14.156], [8.925, 0.803, 16.457], [7.766, 8.014, 15.891], [2.212, 1.352, 19.572], [3.662, 2.794, 14.368], [0.284, 1.66, 15.924], [5.734, 3.462, 15.892], [7.47, 5.845, 13.395], [8.262, 6.515, 12.193], [4.791, 5.947, 15.753], [0.932, 3.131, 14.352], [4.123, 2.08, 16.297], [9.302, 3.181, 13.881], [6.383, 4.884, 12.928], [2.665, 6.679, 16.917]]}, "run_times": ["melt and quench of 2 cells with the learned potential PET-MAD, 64 runs (166 atoms): 2,189 to 5,757 s each on 4 vCPUs (AMD EPYC, Intel Xeon).", "r²SCAN relaxation, 128 runs (166 atoms): 149 to 872 s each on 16 vCPUs (AMD EPYC, Intel Xeon).", "HSE06 single point, 4 runs (166 atoms): 520 to 951 s each on 16 vCPUs (AMD EPYC, Intel Xeon)."]}